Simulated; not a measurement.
{"formula": "MoSe2", "space_group": "P6_3/mmc", "property": "relaxed structure and ground state", "method": {"name": "rev-vdW-DF2", "program": "VASP 6.6.1", "in_general": "The crystal is relaxed with density functional theory in VASP, a plane-wave PAW code, using rev-vdW-DF2, a nonlocal van der Waals functional, with spin. DFT starts from a learned potential's guess (PET-MAD or PET-OMat) where that lies near the starting structure, and from the starting structure too where the guess goes far. A few collinear magnetic orders are tried wherever a moment survives, and the relaxation keeps the starting symmetry unless such an order lowers it. All this is at 0 K, for perfectly ordered crystals, without zero-point energy, spin–orbit coupling or a Hubbard U. VASP gives the energies, forces and stresses, and our own optimiser moves the atoms and the cell, with the stress corrected for the finite cutoff."}, "values": {"volume_Å3_per_atom": 20.51, "density_g_per_cm3": 6.85, "formation_energy_eV_per_atom": -0.68, "band_gap_eV": 0.81, "least_direct_gap_eV": 1.42, "magnetic_order": "none"}, "structure": {"cell": {"a": 3.302, "c": 13.031}, "sites": [["Mo", "2c", "1/3", "2/3", 0.25], ["Se", "4f", "1/3", "2/3", 0.6213]], "relaxed_in": "rev-vdW-DF2", "starting_structure": "a calculated one from the Materials Project", "before_relaxation": {"space_group": "P6_3/mmc", "cell": {"a": 3.322, "c": 13.543}, "sites": [["Mo", "2c", "1/3", "2/3", 0.25], ["Se", "4f", "1/3", "2/3", 0.6278]]}}, "measured": ["Measured at an unlisted temperature: a = 3.288 Å and c = 12.900 Å (James and Lavik, Acta Crystallographica 16, 1183, 1963; COD 2310945). The relaxed volume is 1.9% larger. Only the cell is compared, since that entry's coordinates are uncertain."], "notes_on_the_results": {"notes": ["Relaxed MoSe₂: space group P6_3/mmc, 6 atoms in the primitive cell, 20.51 Å³ per atom, 6.85 g/cm³", "Neighbours: Mo has 6 Se at 2.54 Å and 6 Mo at 3.30 Å [MoSe₆ trigonal prism]. Se has 3 Mo at 2.54 Å.", "The strongest bonds, judged by their lengths, form layers, and the shortest contact between those is Se–Se at 3.69 Å.", "Formation energy: −0.680 eV per atom, from bcc Mo (space group Im-3m) and trigonal Se (space group P3_121).", "Magnetism: no moments survive from a start with parallel spins.", "Band gap (rev-vdW-DF2): 0.81 eV, indirect, from Γ to a point near k = (0.18, 0.18, 0). The least direct gap is 1.42 eV, at K. Here k is in the reciprocal axes of the conventional cell."]}, "run_times": {"this_calculation": ["VASP, rev-vdW-DF2 single point, 2 runs (6 atoms): 41 s (72 k-points, spin-polarised, light settings) and 48 s (400 k-points) on 16 vCPUs.", "The learned potential PET-OMat, finite-difference Hessian to precondition DFT's relaxation, 3 runs (6 atoms): 9 to 11 s each on 4 vCPUs (AMD EPYC), summing to 29 s.", "VASP, rev-vdW-DF2 relaxation, 3 runs (6 atoms): from 67 s (98 k-points, 3 steps) to 95 s (72 k-points, 6 steps) on 16 vCPUs (AMD EPYC), summing to 4.1 min.", "VASP, rev-vdW-DF2 single point with band energies (6 atoms, 243 k-points, bands at 125 k-points): 67 s on 16 vCPUs (AMD EPYC).", "Together these used 1.8 vCPU-hours."]}}